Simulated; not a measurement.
{"formula": "LiScSiO4", "space_group": "Pnma", "property": "quasiparticle band gap", "method": {"name": "G₀W₀ from r²SCAN, without phonons or spin–orbit coupling", "program": "dft", "known_error": "In our tests on 11 crystals to which it gave over 7 eV, G₀W₀ from r²SCAN missed the measured band gap by 0.45 eV on average and by up to 0.9, and was too wide in all five oxides and too narrow in three of four fluorides."}, "notes": ["Excitons absorb light below this gap: by some tens of meV in a covalent semiconductor, by up to several tenths of an eV in an oxide, and by 1 to 4 eV where molecular ions or separate groups, such as NO₂⁻ or VO₄³⁻, hold them.", "The DFT code gives the quasiparticle levels, and our own scripts extrapolate them in plane waves and k-points and interpolate them onto a denser mesh of k-points.", "Coordinates of k are in the reciprocal axes of the conventional cell."], "caution": "Some of these results are doubtful; see the notes after them.", "values": {"band_gap_eV": 8.13, "gap_type": "direct, or nearly so", "valence_top_at": "Γ", "conduction_bottom_at": "Γ", "least_direct_gap_eV": 8.13, "numerical_error_eV": 0.08, "quasiparticle_weight_at_valence_top": 0.79, "quasiparticle_weight_at_conduction_bottom": 0.8, "gap_between_the_same_states_in_r²SCAN_eV": 5.29, "gap_between_the_same_states_with_bare_exchange_eV": 17.5}, "structure": {"cell": {"a": 10.414, "b": 5.97, "c": 4.807}, "sites": [["Li", "4a", 0, 0, 0], ["Sc", "4c", 0.2256, 0.25, 0.4924], ["Si", "4c", 0.4094, 0.25, 0.9314], ["O", "4c", 0.0528, 0.25, 0.699], ["O", "4c", 0.4004, 0.25, 0.2646], ["O", "8d", 0.1679, 0.5393, 0.2824]], "relaxed_in": "r²SCAN", "starting_structure": "a measured one from the Crystallography Open Database"}, "ground_state": {"method": "r²SCAN", "program": "dft", "energy_above_hull_meV_per_atom": 0, "band_gap_eV": 5.29, "magnetic_order": "none"}, "notes_on_the_results": {"notes": ["Those differ slightly, which adds to the error of any difference between the runs, and can by itself fail a check.", "Other k-points, in another valley or along a flat band, lie so near an edge in energy that whether the gap is direct is too close to tell. Taken at face value, the valence band is 0.04 eV lower at the zone-boundary point k = (0.5, 0, 0.5) than at Γ.", "On 24 k-points, with the screening and the empty bands cut off at 100 eV, G₀W₀'s gap is an unconverged 7.78 eV. Extrapolating the mesh, from 8 and 24 points, changes that by 0.00 eV. Extrapolating the basis, by runs with harder PAW files and cutoffs of up to 260 eV on a coarser mesh, and by a remainder that is fitted to higher cutoffs in small cells, changes it by +0.35 eV. The numerical error is about ±0.08 eV, mostly from the basis.", "Leaving out phonons usually makes so wide a gap wider than the real one, but G₀W₀ itself can fall short here, and the two errors then partly cancel: against measured gaps with the phonons' narrowing removed, G₀W₀ from r²SCAN was 0.3 eV too narrow in MgO and 0.9 in LiF."]}, "run_times": {"this_property": ["G₀W₀@r²SCAN quasiparticle energies with their ground state, 2 runs (28 atoms, 763 bands, 100 eV screening cutoff): 30 s (2 k-points) and 69 s (8 k-points) on 4 vCPUs (Intel Xeon).", "G₀W₀@r²SCAN quasiparticle energies with their ground state (28 atoms, 24 k-points, 763 bands, 100 eV screening cutoff): 31 s on 16 vCPUs (AMD EPYC).", "G₀W₀@r²SCAN quasiparticle energies with their ground state, 2 runs (28 atoms, 2 k-points): 4.7 min (814 bands, 105 eV screening cutoff) and 27 min (1,522 bands, 165 eV screening cutoff) on 4 vCPUs (Intel Xeon).", "G₀W₀@r²SCAN quasiparticle energies with their ground state (28 atoms, 2 k-points, 2,929 bands, 260 eV screening cutoff): 10 min on 16 vCPUs (AMD EPYC).", "r²SCAN single point with band energies (28 atoms, 36 k-points, bands at 7 k-points): 16 s on 4 vCPUs (Intel Xeon).", "Together these used 5.2 vCPU-hours."]}}